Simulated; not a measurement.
{"formula": "CsRbBeBr4", "space_group": "P2_1/m", "property": "spin–orbit splittings at the band edges", "method": {"name": "r²SCAN with spin–orbit coupling", "program": "dft", "known_error": "In our tests on 11 semiconductors with no atom heavier than tellurium, r²SCAN's split-off energies were typically 5% under the measured ones (in Carrier and Wei, arXiv:cond-mat/0403409), while its gaps are usually too narrow, and its spin splittings have had only one test against measurement (Sakano et al., arXiv:1205.3005)."}, "notes": ["The bands, and so the gap, were made self-consistent with spin–orbit coupling, with no atom moved.", "The crystal has an inversion, which with time reversal keeps every level twofold, so no band's spins are split.", "The remaining notes are on the crystal's structure and ground state.", "The gap of a halide in r²SCAN+rVV10 is typically 25 to 35% too narrow, by our tests."], "values": {"r²SCAN_gap_without_the_coupling_eV": 5.38, "r²SCAN_gap_with_the_coupling_eV": 5.32, "valence_top_at": "Γ", "conduction_bottom_at": "Γ", "valence_spin_splitting_meV": 0, "valence_spin_splitting_coefficient_α_eV_Å": 0, "conduction_spin_splitting_meV": 0, "conduction_spin_splitting_coefficient_α_eV_Å": 0}, "structure": {"cell": {"a": 6.754, "b": 7.289, "c": 10.069, "beta": 111.17}, "sites": [["Cs", "2e", 0.1415, 0.25, 0.3931], ["Rb", "2e", 0.2978, 0.25, 0.9725], ["Be", "2e", 0.6546, 0.25, 0.7755], ["Br", "2e", 0.8242, 0.25, 0.0118], ["Br", "2e", 0.8785, 0.25, 0.6643], ["Br", "4f", 0.4556, 0.0046, 0.7199]], "relaxed_in": "r²SCAN+rVV10", "starting_structure": "a calculated one from the Alexandria database"}, "ground_state": {"method": "r²SCAN+rVV10", "program": "dft", "energy_above_hull_meV_per_atom": 0, "magnetic_order": "none"}, "notes_on_the_results": {"notes": ["Without the coupling, neither edge is a threefold level that lies clear of the other bands, so no split-off energy is given."]}, "run_times": {"this_property": ["r²SCAN single point (14 atoms, 24 k-points): 15 s on 4 vCPUs (Intel Xeon).", "r²SCAN single point (14 atoms, 90 k-points): 9 s on 16 vCPUs (Intel Xeon).", "r²SCAN single point with band energies (14 atoms, 24 k-points, bands at 76 k-points): 28 s on 16 vCPUs (Intel Xeon).", "r²SCAN single point with band energies, 2 runs (14 atoms, 24 k-points): 11 s (bands at 25 k-points) and 15 s (bands at 10 k-points) on 4 vCPUs.", "r²SCAN+SOC single point with band energies (14 atoms, 24 k-points, with a search for the band edges over many further k-points): 20 s on 16 vCPUs (Intel Xeon).", "Together these used 18 vCPU-minutes."]}}